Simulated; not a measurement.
{"material": "amorphous Ti₁₉Nb₁₁Te₇₀ oxide", "family": "optical oxide films and glasses", "design": {"base": "Te", "second": "Ti", "second_percent": 19, "third": "Nb", "third_percent": 11, "fourth": null, "fourth_percent": 0}, "nominal_atomic_percent": {"Nb": 3.6, "O": 67.27, "Te": 22.91, "Ti": 6.22}, "method": "One cell of this glass, which learned potentials quenched from the melt and DFT then relaxed. One cell's values scatter about the glass's. Springs kept the hot anions from pairing. So fast a quench leaves more disorder than a real glass has, and the composition may really crystallise or unmix. VASP then calculated the cells in r²SCAN+rVV10 at one k-point, without spin. A cell counts as relaxed if no force is over 0.15 eV/Å. A learned potential proposes how the ions follow a strain or a field, and directions in which it slides are pinned. That can leave one cell's modulus a fifth too high. The moduli are Voigt's averages, an upper bound. Neighbours are counted within 1.32 times the cation's usual distance to its three nearest anions, and their means are over the cations. The mean bond length averages each kind of bond's median. The formation energy is from the elements' crystals and molecules, whose runs had their own cutoff and k-meshes, with no correction. The electrons' responses are plain r²SCAN's. The spectrum is of independent electrons on a finer mesh, with the empty bands raised by HSE06's shift. Tauc's line is fitted where α is 30,000 to 200,000 per cm, and no gap is given where it ends well below the cells' lowest transitions. The index is at 633 nm, from ε∞ in a finite field, with that spectrum's dispersion.", "check_against_measurements": {"summary": "Against measurements on dense films and bulk glasses of oxides and oxynitrides, this method's mean error, and its root-mean-square error in a change, were: density 1% low and 5% (45 cases); Young's modulus 18% low and 21% (29 cases); index 1% high and 3% (34 cases); dielectric constant κ 3% low and 37% (76 cases); Tauc gap 13% low and 23% (31 cases, and 1 with no value). Over amorphous materials of all sorts, they were 1% high and 2% for 50 bond lengths, and 1% high and 13% for 53 coordination numbers. No formation energy or thermal conductivity was compared.", "properties": {"density": {"bar": "met", "least_change_taken_as_resolved": "12%"}, "Young's modulus": {"bar": "missed, with an error in a change of 21% (23% among films), against a bar of 11% and 64% for predicting no change", "least_change_taken_as_resolved": "26%"}, "refractive index": {"bar": "missed, with an error in a change of 4.1% among films, against a bar of 3.5% and 19% for predicting no change", "least_change_taken_as_resolved": "7%"}, "dielectric constant κ": {"bar": "missed, with an error in a change of 37% (45% among films), against a bar of 15% and 90% for predicting no change", "least_change_taken_as_resolved": "57%"}, "Tauc gap": {"bar": "missed, with an error in a change of 23%, against a bar of 9% and 39% for predicting no change", "least_change_taken_as_resolved": "26%"}, "mean bond length": {"bar": "missed, with an error in a change of 2.7% among films, against a bar of 2% and 22% for predicting no change", "least_change_taken_as_resolved": "4%"}, "mean coordination number": {"bar": "missed, with an error in a change of 13% (15% among films), against a bar of 10% and 69% for predicting no change", "least_change_taken_as_resolved": "17%"}}}, "atoms_in_the_cell": {"Nb": 2, "O": 65, "Te": 23, "Ti": 7}, "density_g_per_cm3": 5.262, "youngs_modulus_gpa": 55.007, "mean_coordination": 4.594, "mean_bond_length_angstrom": 1.971, "formation_energy_ev_per_atom": -1.698, "static_dielectric_constant": 22.51, "refractive_index": 2.259, "tauc_gap_ev": 3.343, "bulk_modulus_gpa": 41.288, "shear_modulus_gpa": 21.522, "electronic_dielectric_constant": 4.789, "hse06_gap_between_levels_at_gamma_ev": 3.584, "failures": [], "structure_from_the_learned_potential": {"cubic_cell_side_angstrom": 11.126, "positions_angstrom": {"Nb": [[0.592, 0.977, 7.144], [10.78, 2.376, 9.923]], "O": [[0.717, 6.725, 2.146], [9.98, 6.159, 9.806], [4.166, 6.055, 4.285], [9.118, 0.736, 3.449], [4.905, 9.219, 2.166], [3.441, 0.617, 6.768], [1.371, 6.959, 10.706], [2.737, 9.113, 0.464], [9.144, 9.478, 9.146], [0.221, 2.485, 0.545], [10.131, 10.876, 6.773], [10.168, 6.131, 5.365], [5.444, 9.373, 10.33], [5.32, 6.589, 1.692], [1.293, 2.799, 6.611], [3.023, 4.986, 1.959], [3.4, 3.217, 4.542], [7.938, 10.049, 0.41], [7.48, 9.754, 7.004], [4.855, 7.228, 8.85], [9.61, 3.298, 2.636], [9.082, 6.642, 2.979], [5.735, 6.892, 6.605], [7.612, 2.858, 7.994], [5.699, 4.938, 8.311], [10.327, 11.058, 1.341], [6.927, 0.764, 9.896], [4.572, 2.581, 1.434], [0.413, 7.072, 7.65], [2.608, 5.798, 8.638], [0.406, 9.396, 10.442], [8.764, 3.136, 5.537], [5.129, 9.927, 6.604], [1.438, 7.583, 5.076], [7.937, 5.422, 6.981], [3.639, 4.972, 6.524], [3.352, 0.294, 1.644], [10.031, 8.412, 0.881], [1.058, 0.737, 5.373], [9.346, 3.485, 10.069], [0.588, 3.879, 4.291], [3.027, 7.739, 2.846], [1.179, 9.498, 2.264], [7.041, 2.061, 3.483], [6.707, 7.561, 3.93], [5.621, 4.272, 3.109], [4.905, 2.621, 8.01], [2.997, 8.857, 9.124], [8.236, 7.821, 5.759], [1.231, 1.921, 2.916], [9.766, 9.129, 3.454], [6.967, 10.326, 4.405], [3.186, 10.652, 4.103], [7.403, 3.723, 1.154], [4.64, 8.566, 4.848], [1.421, 1.805, 8.987], [10.068, 0.634, 10.027], [3.415, 3.558, 10.244], [10.219, 2.078, 7.857], [7.439, 5.167, 9.923], [7.897, 6.965, 0.553], [1.244, 10.469, 8.018], [4.343, 0.81, 10.379], [0.76, 4.237, 9.302], [5.875, 1.438, 5.699]], "Te": [[4.873, 4.663, 1.406], [1.918, 10.326, 9.811], [6.87, 6.503, 8.196], [8.629, 10.87, 7.999], [3.202, 1.819, 0.419], [3.724, 6.736, 7.246], [8.427, 8.202, 2.03], [6.255, 3.351, 9.264], [6.093, 10.985, 0.142], [5.259, 0.757, 7.376], [8.203, 2.182, 1.904], [7.749, 0.94, 4.921], [10.925, 7.783, 5.992], [0.389, 3.504, 2.319], [3.365, 9.806, 5.763], [8.239, 6.231, 4.707], [4.859, 4.363, 4.94], [2.514, 3.657, 8.556], [2.118, 6.186, 3.431], [4.075, 8.015, 10.574], [8.867, 5.321, 0.069], [9.179, 3.785, 7.197], [10.793, 10.697, 3.134]], "Ti": [[3.146, 9.853, 2.37], [6.552, 8.918, 5.493], [0.81, 8.127, 0.99], [4.995, 7.65, 3.117], [9.679, 10.128, 10.914], [1.697, 2.529, 4.825], [0.613, 6.193, 9.292]]}}, "structure_relaxed_by_dft": {"cubic_cell_side_angstrom": 11.236, "positions_angstrom": {"Nb": [[0.587, 0.992, 7.242], [10.901, 2.41, 10.05]], "O": [[0.817, 6.858, 2.114], [10.039, 6.163, 9.845], [4.195, 6.115, 4.346], [9.25, 0.683, 3.546], [4.926, 9.236, 2.126], [3.519, 0.611, 6.736], [1.262, 7.069, 10.721], [2.747, 9.086, 0.477], [9.252, 9.62, 9.25], [0.175, 2.59, 0.574], [10.278, 10.961, 6.916], [10.243, 6.261, 5.367], [5.478, 9.575, 10.377], [5.447, 6.559, 1.833], [1.28, 2.812, 6.706], [3.054, 5.135, 1.977], [3.357, 3.331, 4.663], [8.034, 10.225, 0.373], [7.591, 9.895, 7.058], [4.855, 7.177, 9.012], [9.695, 3.288, 2.703], [9.123, 6.707, 2.975], [5.783, 6.985, 6.728], [7.682, 2.882, 8.076], [5.78, 4.95, 8.354], [10.436, 11.17, 1.377], [7.01, 0.79, 9.94], [4.395, 2.647, 1.573], [0.376, 7.105, 7.679], [2.574, 5.838, 8.718], [0.454, 9.593, 10.532], [8.841, 3.113, 5.641], [5.208, 10.044, 6.62], [1.42, 7.658, 5.129], [8.022, 5.484, 7.056], [3.691, 5.074, 6.632], [3.373, 0.219, 1.555], [10.146, 8.526, 0.845], [1.044, 0.756, 5.458], [9.458, 3.536, 10.105], [0.542, 3.876, 4.388], [3.085, 7.844, 2.957], [1.194, 9.606, 2.231], [7.17, 2.04, 3.548], [6.781, 7.654, 4.01], [5.581, 4.237, 3.185], [4.977, 2.631, 8.047], [3.066, 8.908, 9.253], [8.313, 7.924, 5.805], [1.215, 1.955, 2.963], [9.872, 9.187, 3.41], [7.064, 10.426, 4.451], [3.243, 10.703, 4.091], [7.442, 3.65, 1.203], [4.741, 8.667, 4.887], [1.392, 1.793, 9.106], [10.142, 0.678, 10.173], [3.395, 3.611, 10.363], [10.315, 2.092, 7.944], [7.488, 5.178, 10.027], [8.068, 7.024, 0.498], [1.35, 10.579, 8.087], [4.486, 0.978, 10.53], [0.764, 4.27, 9.399], [5.984, 1.42, 5.772]], "Te": [[4.88, 4.685, 1.485], [1.993, 10.421, 9.859], [6.942, 6.511, 8.261], [8.73, 10.981, 8.078], [3.204, 1.808, 0.427], [3.762, 6.803, 7.385], [8.552, 8.252, 1.972], [6.295, 3.358, 9.31], [6.206, 11.149, 0.102], [5.308, 0.757, 7.411], [8.301, 2.176, 1.954], [7.857, 0.918, 4.972], [11.035, 7.871, 6.042], [0.353, 3.536, 2.42], [3.453, 9.903, 5.769], [8.319, 6.353, 4.736], [4.852, 4.429, 5.01], [2.526, 3.734, 8.688], [2.144, 6.29, 3.445], [4.203, 8.158, 10.699], [8.951, 5.338, 11.222], [9.252, 3.779, 7.286], [10.895, 10.759, 3.152]], "Ti": [[3.166, 9.909, 2.355], [6.644, 9.028, 5.551], [0.835, 8.239, 0.93], [5.065, 7.712, 3.165], [9.788, 10.28, 11.019], [1.676, 2.557, 4.928], [0.571, 6.24, 9.328]]}}, "run_times": ["melt and quench on the learned potential PET-MAD-S 1.6 (with VASP's single points, to correct its pressure), 6 runs (97 to 101 atoms): 6,287 to 6,856 s each on 4 vCPUs (AMD EPYC).", "r²SCAN+rVV10 relaxation in VASP, 6 runs (97 to 101 atoms): 455 to 1,359 s each on 16 vCPUs (AMD EPYC, Intel Xeon).", "r²SCAN response to a field in VASP, 4 runs (97 to 101 atoms): 1,001 to 2,672 s each on 16 vCPUs (AMD EPYC, Intel Xeon).", "r²SCAN+rVV10 force constants in VASP, 4 runs (97 to 101 atoms): 464 to 1,013 s each on 16 vCPUs (AMD EPYC).", "r²SCAN+rVV10 elastic constants in VASP, 6 runs (97 to 101 atoms): 994 to 1,680 s each on 16 vCPUs (AMD EPYC, Intel Xeon).", "HSE06 levels in VASP, 4 runs (97 to 101 atoms): 161 to 318 s each on 16 vCPUs (AMD EPYC, Intel Xeon).", "r²SCAN optical spectrum in VASP, 4 runs (97 to 101 atoms): 341 to 917 s each on 16 vCPUs (AMD EPYC, Intel Xeon)."]}